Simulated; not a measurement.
{"title": "Electromigration: the electrons' wind on Si as it jumps into a vacancy of TiSi2 (C49)", "method": "Plane-wave PAW DFT, at 570 eV with a Fermi–Dirac smearing of 0.1 eV and no spin–orbit coupling, in a cell of 120 sites at the cold lattice. r²SCAN relaxed this named jump's ends, from shaken starts, and its path, by a nudged elastic band of five images that also tried three routes to the side, and searched its start and top for lower electronic states. Other routes through the crystal weren't searched here. On a spline through that band, and with no further relaxation, 11 images gave self-consistent Hamiltonians on 4×4×4 k-points, which the program projected on s, p and d orbitals on 2×2×2. The highest energy is that of a parabola through the top three. The wind is from our own script, and not from that program. It sets each Hamiltonian into the infinite crystal, solves for the scattered waves at the Fermi level (broadened by 0.06 eV) to all orders, fills them as a current would with one relaxation time for all, and sums their work on the atom and its yielding neighbours. Between images it interpolates the Hamiltonians by a cubic, and takes more points of that wherever the force peaks. PBEsol, RPBE and LAK take the same path, scaled to each one's own volume of the crystal, and start from the same spin state. This is a jump in the bulk, whereas atoms in a thin line mostly move along its boundaries and faces. LAK's energies aren't given.", "our tests": "From cells of 64 sites to ones of 108 or 125, r²SCAN's K changed by 1 to 11% for the own atoms of Al, Cu and Mo, by 9 µΩ·cm (over half of a value near zero) for Rh's, and by 40% for Ni in NiAl. From about 100 sites to twice as many, it changed by 7% for that jump and by 4% for one of Al in CuAl2. Twice as many images changed it by 2% or less for Mn in Cu and Nb in Al3Nb, by 3 and 12 µΩ·cm (17% and nearly all, of values near zero) for Ir in IrAl and Rh in RhSi, and by 6 to 48% for Co in Cu, Rh, Ir, W and Co2Si, whose electronic state seems to switch on the way. A band of 11 images changed it by at most 5% in five crooked jumps, and twice the broadening raised Mo's by 11%. On unrelaxed jumps in PBEsol, a rough second route through the program's own linear response gave the force at the top within about 15% in Cu and Al and 35% in Mo. The single relaxation time is untested, and matters most where electrons and holes nearly cancel.", "lab check": "This method missed its lab check. Against 14 firmly measured effective charges times resistivities, nearly all in noble or simple metals, the main method had the wrong sign in 1 (sodium, whose cold cell distorted), and erred by a factor of 1.7 on average, with a wrong sign counted as tenfold. Against 14 less certain ones it had the wrong sign in 4, and the factor was 3.3. In transition metals its sign was wrong in 3 of 4. Most measurements include the direct force, and laboratories differ severalfold. We found none for Ru, Mo, Rh, Ir, W or a compound.", "host": {"formula": "TiSi2", "structure": "C49", "space group": "Cmcm (63)", "a, b and c in r²SCAN, Å": [3.528, 13.514, 3.565]}, "jump": {"sites": "from the Si site 4c (number 1) to the Si site 4c (number 2)", "length, Å": 3.13, "in units of a, b and c": [0.5, -0.19, 0.0], "its path, in r²SCAN": "With its copies this jump leads only along chains. By itself it then carries matter only that way, so K along the jump needn't be that of the drift. The path bends 0.5 Å off the straight line."}, "result": {"about": "K is the current's work over the whole jump, divided by the jump's length, the charge e and the current density. It's negative where the atom is pushed along the electrons' flow, towards the anode, and K over the metal's resistivity is the wind's part of this jump's effective charge Z*. The field's direct force isn't in it. An element's measured Z* combines all the jumps that carry it through the crystal, and a solute's also has the flow of vacancies around it.", "the wind's coefficient K, in µΩ·cm, for a current along the jump": {"r²SCAN": -108, "PBEsol": -102, "RPBE": -113, "LAK": -108}, "K with the Fermi level 0.05 eV lower and higher, in r²SCAN": [-120, -96], "direction": "As calculated, with the current along the jump, the wind pushes it along the electrons' flow in each method, and their range is 10% of their mean. K's real sign may be the opposite, since this method often had the wrong sign against the few, uncertain measurements in transition metals. This record's doubts may reach the sign too.", "K for other currents, over the jump's length in their direction, in r²SCAN": {"along a": -101, "along b": -112}, "the size of its mean force at 10 MA/cm², in r²SCAN, eV/µm": 0.11, "the highest energy over the start, with no current, eV": {"r²SCAN": 1.47, "PBEsol": 1.55, "RPBE": 1.36}, "rates": {"about": "The common logarithm of (kT/h) exp(−E/kT), per second, for this jump once the vacancy is there, with the highest energy as E. The prefactor is assumed, so it may be a power of ten or two off. In our tests, larger cells changed such barriers by up to 7%, or by up to about 2.5 powers of ten at 105 °C.", "105 °C": {"r²SCAN": -6.7, "PBEsol": -7.8, "RPBE": -5.2}, "400 °C": {"r²SCAN": 2.1, "PBEsol": 1.5, "RPBE": 3.0}}, "the highest energy over the end, for the jump back, eV": {"r²SCAN": 1.78, "PBEsol": 1.71, "RPBE": 1.62}}, "along the path, in r²SCAN": {"the atom's progress along the jump at each image, Å": [0.14, 0.39, 0.65, 0.94, 1.25, 1.58, 1.9, 2.22, 2.52, 2.81, 3.07], "energy at each image, eV": [0.0, 0.12, 0.37, 0.72, 1.06, 1.35, 1.46, 1.17, 0.53, -0.07, -0.31], "K in each stretch between images, µΩ·cm": [-19, 5, 3, -77, -183, -230, -218, -174, -120, -82], "its nearest atoms in r²SCAN, Å": {"at the start": ["2 Si at 2.41", "2 Ti at 2.54", "1 Ti at 2.59", "1 Ti at 2.60", "1 Ti at 2.87"], "at the top": ["2 Si at 2.26", "2 Ti at 2.48", "1 Si at 2.61"]}, "the whole defect's resistivity, µΩ·cm per at.%": {"by our script, with Ziman's formula, along the jump": {"at the start": 96.2, "at the middle image": 91.6}, "at the start, as a mean over directions": {"by that formula": 66.2, "by the program's own solver, in r²SCAN": 42.5}}}, "doubts": ["Some of these results are doubtful; see the notes after them."], "series": ["The electrons' wind on the host atoms in conductors for wiring"], "structures, in r²SCAN": {"crystal": {"primitive vectors, Å": [[3.5275, 0.0, 0.0], [0.0, 0.0, 3.5654], [1.7638, -6.7569, 0.0]], "atoms, Å": ["Ti 1.7638 -5.3624 2.6741", "Ti 3.5275 -1.3945 0.8914", "Si 1.7638 -0.7882 2.6741", "Si 3.5275 -5.9687 0.8914", "Si 3.5275 -3.374 2.6741", "Si 1.7638 -3.3829 0.8914"], "supercell, in primitive vectors": [[-3, -2, 1], [-3, 2, 1], [-2, -2, -1]]}, "the jump's two sites, Å": [[1.7638, -0.7882, 2.6741], [3.5275, -3.374, 2.6741]], "the atom and its nearest at the start, from its first site": ["Si 0.062 -0.126 0", "Si 0.008 1.529 -1.757", "Si 0.008 1.53 1.757", "Ti 1.764 -0.577 1.836", "Ti 1.765 -0.577 -1.836", "Ti -1.766 -0.608 1.777", "Ti -1.767 -0.608 -1.777", "Ti 1.765 2.186 0", "Ti -1.766 2.18 0", "Si 0.074 -2.607 1.705", "Si 0.075 -2.607 -1.704", "Si -1.742 -2.594 0", "Si 3.467 -0.125 0", "Si -0.005 -0.002 3.572", "Si -0.005 -0.002 -3.572", "Si -3.528 -0.001 0", "Si 3.522 1.53 -1.757", "Si 3.522 1.53 1.757", "Si -0.011 4.173 0", "Si -3.523 1.571 -1.784", "Si -3.523 1.571 1.784"], "the atom and its nearest at the top, from its first site": ["Si 0.683 -1.775 0", "Si -0.024 -2.666 1.959", "Si -0.023 -2.666 -1.958", "Ti 1.785 -0.574 1.874", "Ti 1.785 -0.574 -1.874", "Si -1.798 -2.567 0", "Ti -0.038 -4.542 0", "Ti -1.756 -0.627 1.806", "Ti -1.756 -0.627 -1.806", "Si 3.462 -0.033 0", "Si 3.455 -2.607 1.719", "Si 3.455 -2.607 -1.719", "Si 0.006 1.327 -1.599", "Si 0.006 1.327 1.599", "Si 1.798 -2.588 3.586", "Si 1.799 -2.588 -3.586", "Si 1.771 -5.102 1.766", "Si 1.771 -5.101 -1.766", "Si -0.003 0.047 3.568", "Si -0.003 0.046 -3.568", "Ti 3.586 -4.627 0"]}, "notes_on_the_results": {"doubts": ["Our script's resistivity of the defect at rest is 56% above that of the program's own solver, so its models or its single relaxation time may not suit this case."]}, "run_times": ["r²SCAN relaxation of the perfect crystal (6 atoms): 19 s on 8 vCPUs (AMD EPYC).", "r²SCAN relaxations and nudged elastic band in the DFT code (119 atoms): 2,858 s on 16 vCPUs (AMD EPYC).", "r²SCAN single points along a jump, with their models in local orbitals, in the DFT code (119 atoms): 7,566 s on 32 vCPUs (Intel Xeon).", "PBEsol stresses of the perfect crystal, for its volume, in the DFT code (6 atoms): 44 s on 8 vCPUs (AMD EPYC).", "PBEsol single points along a jump, with their models in local orbitals, in the DFT code (119 atoms): 7,812 s on 32 vCPUs (Intel Xeon).", "RPBE stresses of the perfect crystal, for its volume, in the DFT code (6 atoms): 44 s on 8 vCPUs (AMD EPYC).", "RPBE single points along a jump, with their models in local orbitals, in the DFT code (119 atoms): 6,928 s on 32 vCPUs (Intel Xeon).", "LAK stresses of the perfect crystal, for its volume, in the DFT code (6 atoms): 48 s on 8 vCPUs (AMD EPYC).", "LAK single points along a jump, with their models in local orbitals, in the DFT code (119 atoms): 4,935 s on 32 vCPUs (AMD EPYC).", "r²SCAN residual resistivity in the DFT code (119 atoms): 444 s on 16 vCPUs (AMD EPYC)."]}